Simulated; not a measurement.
{"molecule": "NiCl2(C2H4)", "what": "How dichloro(ethylene)nickel ionises, takes up an electron and breaks into ions, in the gas", "formula": "C2H4Cl2Ni", "ligands": {"C2H4": "ethylene"}, "about": "Each species is calculated as one molecule in vacuum, in its lowest form found. Molecules are chosen to fill series, and some have never been made.", "series": ["The ions of MCl2(C2H4), in the gas", "The ions of NiCl2L (L neutral), in the gas", "Ions by the loss of Cl from MCl2(C2H4), in the gas", "Ions by the loss of Cl from NiCl2L (L neutral), in the gas", "Ions by the loss of C2H4 from MCl2(C2H4), in the gas", "Ions by the loss of L from NiCl2L (L neutral), in the gas"], "method": {"program": "PySCF 2.15.1, with density fitting. Our own code converges most of its orbitals, by direct minimisation, moves the atoms, and does some of its sums in a faster order.", "structures": "Relaxed in ωB97X-D3(BJ) and def2-TZVP (def2-SVP on C and H past 12 atoms), with core potentials beyond Kr, and with diffuse s and p functions for an anion. Differences of its forces gave the harmonic vibrations. Hirshfeld's charges and spins rest on spherical, spin-restricted Hartree–Fock atoms in their ground configurations, with fractional fillings.", "search": "A neutral's shapes, conformers and spins were searched with the learned potential OrbMol-v2, and then with DFT. Each ion was relaxed in its likely spins, first in def2-SVP, from the neutral's structure, from forms that the potential proposed and, with up to 8 atoms, from stretched and bent ones. It's the lowest form that any start reached, even if its bonds changed. Other isomers weren't searched for, and may lie lower.", "energies": "Differences of single points on those structures, with all electrons and scalar relativity (X2C), in x2c-TZVPPall with diffuse s, p and d functions (on H, x2c-TZVPall with a diffuse s). Each electronic state is the lowest found in ωB97X-D3(BJ), and the other methods start from it. Open shells are unrestricted, and so is a singlet where that was found to lower it. The main method is ωB97M-V, whose VV10 term is added after convergence, and B2GP-PLYP is a double hybrid. Each species has the spin that is lowest in ωB97M-V, unless all three other functionals put another lower. PBE0, and r²SCAN more so, tend to spread a hole or an extra electron too widely, which makes such ions too stable. An anion counts only if it holds its electron, in ωB97M-V and at its own structure, since the energy of one that doesn't depends on the basis.", "CCSD(T)": "On BHandHLYP's determinant of the same state, in x2c-QZVPPall with diffuse s to f functions (on H, x2c-TZVPPall with diffuse s and p). The empty orbitals are cut to the natural ones with fillings over about 10⁻⁴, and MP2 adds the rest. The valence is correlated, with the outer core of groups 1 to 12 and the filled d shell of groups 13 and 14. It isn't extrapolated to a complete basis.", "shared_terms": "Every method's value includes the same spin–orbit shift, from two-component X2C with Boettger's screening, in a split-valence basis, with 30% exact and 70% non-collinear Slater exchange, whose spin part is scaled where a transition metal's spin would otherwise change. In tests that scaling itself lowered a state by up to 0.14 eV (2% of an ionisation energy), and which states had it isn't recorded. The shift can also miss much of a degenerate level's lowering, which matters most in small radicals of heavy metals. Adiabatic values and thresholds are for 0 K, with the same unscaled zero-point energies. Vertical ones have none. An affinity is positive where the anion lies below the neutral.", "neutrals_whose_search_was_refined_in_PBE0-D3(BJ)_in_dft": ["NiCl2(C2H4)", "NiCl2", "C2H4"]}, "checks_against_measurements": ["On 24 measured vertical ionisation energies of transition metals' compounds (d⁰ and d¹⁰ halides and oxides, metallocenes and two carbonyls), ωB97M-V is off by a mean of 0.22 eV (2.3%), which passes the limit of 5% that was set beforehand, as do its trends. It had no case like this one, so this counts as unchecked.", "On 23 measured adiabatic ionisation energies of transition metals' compounds (small oxides, carbonyls, Cp compounds and three monofluorides), ωB97M-V is off by a mean of 0.22 eV (2.9%), which passes the limit of 5% that was set beforehand, as do its trends. It had no case like this one, so this counts as unchecked.", "On 36 measured adiabatic electron affinities of transition metals' compounds (mostly oxides and carbonyls, with only two halides), ωB97M-V is off by a mean of 0.20 eV (9.8%), which passes the limit of 12% that was set beforehand, as do its trends. It had no case like this one, so this counts as unchecked.", "On 14 measured vertical detachment energies (two thirds of them of metal halides' closed-shell anions), ωB97M-V is off by a mean of 0.13 eV (2.7%), but that is too few to judge. It gave no value for 1 more. Its mean signed error is -2.0%, and its largest is 0.22 eV. Its differences between related molecules are 17% off, and 5 of the 5 that are clearly not zero have the right sign. The other methods' mean errors are PBE0-D3(BJ) 11.1% on 14, r²SCAN-D4 15.0% on 14, B2GP-PLYP-D3(BJ) 5.4% on 14, CCSD(T) 1.2% on 14.", "On 16 measured thresholds of dissociative ionisation (of halomethanes, three hydrides and three carbonyls), ωB97M-V is off by a mean of 0.25 eV (2.1%), which passes the limit of 3% that was set beforehand, as do its trends. It had no case like this one, so this counts as unchecked.", "Vertical affinities and the other thresholds have no check of their own."], "check_of_the_search": "120 of these molecules, of up to 25 atoms, were drawn at random and calculated again from other starts, with twice the search. Of 63 main-group ones, 59 kept their ionisation energies and adiabatic affinity within 0.05 eV (about 0.5% of an ionisation energy), and in 1 a value changed by over 0.2 eV or only one search found the ion. Of 57 with a transition metal, 54 kept their ionisation energies and adiabatic affinity within 0.05 eV (about 0.5% of an ionisation energy), and in none a value changed by over 0.2 eV or only one search found the ion.", "check_in_a_second_code": "Psi4 1.11 repeated ωB97M-V's single points for 56 small molecules drawn at random, from its own first guess and with no search for the electronic state. Of 99 adiabatic ionisation energies and affinities, 88 agree within 0.02 eV (about 0.2% of an ionisation energy, or 1% of an affinity), and 9 differ by over 0.1 eV. In 8 of those Psi4's total energies are the higher, as they would be if it stopped in a higher state. The median difference is 0.3 meV. ", "doubts": ["Some of these results are doubtful; see the notes after them."], "ionisation": {"vertical_ionisation_energy": {"eV": {"ωB97M-V": 10.34, "PBE0-D3(BJ)": 9.97, "r²SCAN-D4": 9.49, "B2GP-PLYP-D3(BJ)": 10.6, "CCSD(T)": 10.19}, "agreement": "They agree on its sign, and span 1.11 eV (11% of ωB97M-V's).", "of_which_eV": {"spin–orbit": -0.01}}, "adiabatic_ionisation_energy": {"the_ion_is": "rearranged", "eV": {"ωB97M-V": 9.4, "PBE0-D3(BJ)": 9.16, "r²SCAN-D4": 8.98, "B2GP-PLYP-D3(BJ)": 9.63, "CCSD(T)": 9.27}, "agreement": "They agree on its sign, and span 0.65 eV (7% of ωB97M-V's).", "of_which_eV": {"zero-point": 0.05, "spin–orbit": 0.0}}, "the_ion's_relaxation_from_the_neutral's_structure_in_ωB97M-V_eV": -1.0, "the_orbital_that_is_emptied_in_ωB97M-V": {"percent_on": {"Cl 3p": 52, "Ni 3d": 48}, "rms_radius_Å": 1.8, "without_that_electron_it_is_a": "quartet"}, "notes": ["NiCl2(C2H4)⁺ has 1 new Cl–C contact at a bonding distance (1.86 Å).", "A spectrum is unlikely to show the adiabatic value, since that form is so unlike the neutral, and a barrier may lie between them.", "In the search's def2-SVP, the lowest form with the neutral's bonds is a doublet 0.8 eV higher, which may not be a minimum."]}, "attachment": {"vertical_electron_affinity": {"eV": {"ωB97M-V": 2.46, "PBE0-D3(BJ)": 2.39, "r²SCAN-D4": 2.41, "B2GP-PLYP-D3(BJ)": 2.98, "CCSD(T)": 2.62}, "agreement": "They agree on its sign, and span 0.59 eV (24% of ωB97M-V's).", "of_which_eV": {"spin–orbit": 0.0}}, "adiabatic_electron_affinity": {"eV": {"ωB97M-V": 2.79, "PBE0-D3(BJ)": 2.75, "r²SCAN-D4": 2.85, "B2GP-PLYP-D3(BJ)": 2.75, "CCSD(T)": 2.94}, "agreement": "They agree on its sign, and span 0.19 eV (7% of ωB97M-V's).", "of_which_eV": {"zero-point": 0.03, "spin–orbit": -0.01}}, "anion's_vertical_detachment_energy": {"eV": {"ωB97M-V": 3.18, "PBE0-D3(BJ)": 3.1, "r²SCAN-D4": 3.06, "B2GP-PLYP-D3(BJ)": 3.15, "CCSD(T)": 3.33}, "agreement": "They agree on its sign, and span 0.27 eV (8% of ωB97M-V's).", "of_which_eV": {"spin–orbit": -0.01}}, "the_ion's_relaxation_from_the_neutral's_structure_in_ωB97M-V_eV": -0.3, "the_extra_electron's_orbital_in_the_relaxed_anion_in_ωB97M-V": {"percent_on": {"Ni 3d": 90, "Cl 3p": 10}, "rms_radius_Å": 1.1, "without_that_electron_it_is_a": "triplet"}}, "breaking": {"a_threshold_is": "The least energy that an electron has to bring, for two parts at rest in their lowest forms. An ion can appear later than that, since no barrier or rate of breaking is calculated, and attachment happens only at the molecule's resonances, which aren't calculated either. A negative threshold means that the step gives out energy. To break a bond into neutrals or an ion pair, an electron usually has to excite the molecule first, which can take several eV more than the energy given. Only the breaks that are listed were calculated, and another, such as one within a ligand or the loss of H2 or HX, may need less.", "breaks": [{"parts": [{"species": "NiCl(C2H4)", "name": "chloro(ethylene)nickel", "spins": {"NiCl(C2H4)": "doublet", "NiCl(C2H4)⁺": "triplet", "NiCl(C2H4)⁻": "singlet"}, "in_ωB97M-V_eV": {"adiabatic ionisation energy": 8.62, "adiabatic electron affinity": 1.3}}, {"species": "Cl", "name": "chlorine atom", "spins": {"Cl": "doublet", "Cl⁺": "triplet", "Cl⁻": "singlet"}, "in_ωB97M-V_eV": {"adiabatic ionisation energy": 12.99, "adiabatic electron affinity": 3.59}}], "thresholds": [{"bond dissociation energy at 0 K": "NiCl2(C2H4) → NiCl(C2H4) + Cl", "eV": {"ωB97M-V": 2.68, "PBE0-D3(BJ)": 2.64, "r²SCAN-D4": 2.71, "B2GP-PLYP-D3(BJ)": 2.17, "CCSD(T)": 2.5}, "agreement": "They agree on its sign, and span 0.54 eV (20% of ωB97M-V's).", "of_which_eV": {"zero-point": -0.04, "spin–orbit": -0.05}}, {"dissociative ionisation": "e⁻ + NiCl2(C2H4) → NiCl(C2H4)⁺ + Cl + 2 e⁻", "eV": {"ωB97M-V": 11.29, "PBE0-D3(BJ)": 11.24, "r²SCAN-D4": 11.38, "B2GP-PLYP-D3(BJ)": 11.27, "CCSD(T)": 11.37}, "agreement": "They agree on its sign, and span 0.14 eV (1% of ωB97M-V's).", "of_which_eV": {"zero-point": -0.04, "spin–orbit": -0.05}, "dissociation_energy_of_NiCl2(C2H4)⁺_into_these_in_ωB97M-V_eV": 1.9}, {"dissociative ionisation": "e⁻ + NiCl2(C2H4) → NiCl(C2H4) + Cl⁺ + 2 e⁻", "eV": {"ωB97M-V": 15.66, "PBE0-D3(BJ)": 15.62, "r²SCAN-D4": 15.74, "B2GP-PLYP-D3(BJ)": 15.05, "CCSD(T)": 15.41}, "agreement": "They agree on its sign, and span 0.69 eV (4% of ωB97M-V's).", "of_which_eV": {"zero-point": -0.04, "spin–orbit": -0.02}, "dissociation_energy_of_NiCl2(C2H4)⁺_into_these_in_ωB97M-V_eV": 6.27}, {"dissociative attachment": "e⁻ + NiCl2(C2H4) → NiCl(C2H4)⁻ + Cl", "eV": {"ωB97M-V": 1.37, "PBE0-D3(BJ)": 1.35, "r²SCAN-D4": 1.08, "B2GP-PLYP-D3(BJ)": 0.02, "CCSD(T)": 0.67}, "agreement": "They leave its sign open, as one is within 0.05 eV of zero, and span 1.35 eV (99% of ωB97M-V's).", "of_which_eV": {"zero-point": -0.08, "spin–orbit": -0.03}, "dissociation_energy_of_NiCl2(C2H4)⁻_into_these_in_ωB97M-V_eV": 4.16}, {"dissociative attachment": "e⁻ + NiCl2(C2H4) → NiCl(C2H4) + Cl⁻", "eV": {"ωB97M-V": -0.91, "PBE0-D3(BJ)": -0.88, "r²SCAN-D4": -0.86, "B2GP-PLYP-D3(BJ)": -1.34, "CCSD(T)": -1.02}, "agreement": "They agree on its sign, and span 0.48 eV (53% of ωB97M-V's).", "of_which_eV": {"zero-point": -0.04, "spin–orbit": -0.01}, "dissociation_energy_of_NiCl2(C2H4)⁻_into_these_in_ωB97M-V_eV": 1.88}, {"ion pair": "e⁻ + NiCl2(C2H4) → NiCl(C2H4)⁺ + Cl⁻ + e⁻", "eV": {"ωB97M-V": 7.71, "PBE0-D3(BJ)": 7.72, "r²SCAN-D4": 7.81, "B2GP-PLYP-D3(BJ)": 7.76, "CCSD(T)": 7.84}, "agreement": "They agree on its sign, and span 0.13 eV (2% of ωB97M-V's).", "of_which_eV": {"zero-point": -0.04, "spin–orbit": -0.01}}]}, {"parts": [{"species": "NiCl2", "name": "nickel dichloride", "spins": {"NiCl2": "triplet", "NiCl2⁺": "doublet", "NiCl2⁻": "doublet"}, "in_ωB97M-V_eV": {"adiabatic ionisation energy": 11.39, "adiabatic electron affinity": 2.96}}, {"species": "C2H4", "name": "ethylene", "spins": {"C2H4": "singlet", "C2H4⁺": "doublet"}, "in_ωB97M-V_eV": {"adiabatic ionisation energy": 10.23}, "notes": ["No form of C2H4⁻ was found that holds its electron and lies less than 1 eV above C2H4, in ωB97X-D3(BJ) and without zero-point energy."]}], "thresholds": [{"bond dissociation energy at 0 K": "NiCl2(C2H4) → NiCl2 + C2H4", "eV": {"ωB97M-V": 0.59, "PBE0-D3(BJ)": 0.62, "r²SCAN-D4": 0.66, "B2GP-PLYP-D3(BJ)": 0.62, "CCSD(T)": 0.64}, "agreement": "They agree on its sign, and span 0.07 eV (12% of ωB97M-V's).", "of_which_eV": {"zero-point": -0.07, "spin–orbit": -0.01}}, {"dissociative ionisation": "e⁻ + NiCl2(C2H4) → NiCl2⁺ + C2H4 + 2 e⁻", "eV": {"ωB97M-V": 11.98, "PBE0-D3(BJ)": 11.89, "r²SCAN-D4": 12.0, "B2GP-PLYP-D3(BJ)": 12.05, "CCSD(T)": 12.21}, "agreement": "They agree on its sign, and span 0.32 eV (3% of ωB97M-V's).", "of_which_eV": {"zero-point": -0.07, "spin–orbit": -0.01}, "dissociation_energy_of_NiCl2(C2H4)⁺_into_these_in_ωB97M-V_eV": 2.58}, {"dissociative ionisation": "e⁻ + NiCl2(C2H4) → NiCl2 + C2H4⁺ + 2 e⁻", "eV": {"ωB97M-V": 10.83, "PBE0-D3(BJ)": 10.83, "r²SCAN-D4": 10.82, "B2GP-PLYP-D3(BJ)": 10.89, "CCSD(T)": 11.11}, "agreement": "They agree on its sign, and span 0.29 eV (3% of ωB97M-V's).", "of_which_eV": {"zero-point": -0.13, "spin–orbit": -0.01}, "dissociation_energy_of_NiCl2(C2H4)⁺_into_these_in_ωB97M-V_eV": 1.43}, {"dissociative attachment": "e⁻ + NiCl2(C2H4) → NiCl2⁻ + C2H4", "eV": {"ωB97M-V": -2.37, "PBE0-D3(BJ)": -2.2, "r²SCAN-D4": -1.98, "B2GP-PLYP-D3(BJ)": -2.82, "CCSD(T)": -2.4}, "agreement": "They agree on its sign, and span 0.84 eV (35% of ωB97M-V's).", "of_which_eV": {"zero-point": -0.08, "spin–orbit": -0.03}, "dissociation_energy_of_NiCl2(C2H4)⁻_into_these_in_ωB97M-V_eV": 0.43}, {"ion pair": "e⁻ + NiCl2(C2H4) → NiCl2⁻ + C2H4⁺ + e⁻", "eV": {"ωB97M-V": 7.87, "PBE0-D3(BJ)": 8.01, "r²SCAN-D4": 8.19, "B2GP-PLYP-D3(BJ)": 7.46, "CCSD(T)": 8.07}, "agreement": "They agree on its sign, and span 0.73 eV (9% of ωB97M-V's).", "of_which_eV": {"zero-point": -0.14, "spin–orbit": -0.03}}]}], "notes": ["In ωB97M-V the lowest dissociative ionisation here is e⁻ + NiCl2(C2H4) → NiCl2 + C2H4⁺ + 2 e⁻, at 10.83 eV. It's the lowest in the other methods too.", "In ωB97M-V the lowest dissociative attachment here is e⁻ + NiCl2(C2H4) → NiCl2⁻ + C2H4, at -2.37 eV. It's the lowest in the other methods too."]}, "structures": [{"species": "NiCl2(C2H4)", "spin": "triplet", "⟨S²⟩_in_ωB97M-V": 2.01, "spins_relaxed": ["singlet", "triplet"], "electronic_energies_of_other_low_spins_over_this_one_eV": {"singlet": {"ωB97M-V": 0.46, "PBE0-D3(BJ)": 0.37, "r²SCAN-D4": 0.21, "B2GP-PLYP-D3(BJ)": 0.55, "note": "This is a mixture of spins (⟨S²⟩ is 0.74 in ωB97M-V), so the pure singlet's gap may differ much."}}, "in_ωB97X-D3(BJ)": {"parts": [{"part": "Ni", "count": 1, "Hirshfeld_charge_e": 0.35, "Hirshfeld_spin": 1.65}, {"part": "Cl", "count": 2, "distances_Å": {"Ni–Cl": 2.122}, "Hirshfeld_charge_e": -0.28, "Hirshfeld_spin": 0.14}, {"part": "C2H4", "count": 1, "distances_Å": {"Ni–C": [2.359, 2.359]}, "Hirshfeld_charge_e": 0.2, "Hirshfeld_spin": 0.08}], "angles_degrees": {"C2H4–Ni–Cl": [100], "Cl–Ni–Cl": [159]}, "zero_point_energy_eV": 1.531, "atoms_Å": "Ni 0.000 0.000 0.000; Cl -0.611 -1.149 1.676; Cl 0.154 0.639 -2.017; C 1.893 1.075 0.910; C 0.853 1.904 1.100; H 2.173 0.347 1.665; H 2.508 1.145 0.019; H 0.605 2.666 0.368; H 0.269 1.868 2.014"}}, {"species": "NiCl2(C2H4)⁺", "spin": "doublet", "⟨S²⟩_in_ωB97M-V": 0.88, "spins_relaxed": ["doublet", "quartet"], "starts_relaxed": {"by the learned potential": 44, "by DFT": 6}, "in_ωB97X-D3(BJ)": {"parts": [{"part": "Ni", "count": 1, "Hirshfeld_charge_e": 0.42, "Hirshfeld_spin": 1.1}, {"part": "Cl", "count": 1, "distances_Å": {"Ni–Cl": 2.197}, "Hirshfeld_charge_e": 0.21, "Hirshfeld_spin": 0.0}, {"part": "Cl", "count": 1, "distances_Å": {"Ni–Cl": 2.02}, "Hirshfeld_charge_e": -0.04, "Hirshfeld_spin": 0.14}, {"part": "C2H4", "count": 1, "distances_Å": {"Ni–C": [1.955, 2.605]}, "Hirshfeld_charge_e": 0.42, "Hirshfeld_spin": -0.25}], "angles_degrees": {"C2H4–Ni–Cl": [59, 116], "Cl–Ni–Cl": [174]}, "zero_point_energy_eV": 1.577, "atoms_Å": "Ni 0.000 0.000 0.000; Cl -0.703 -0.061 2.080; Cl 0.833 0.088 -1.838; C 1.158 1.348 0.816; C 0.711 1.139 2.232; H 2.173 1.052 0.569; H 0.822 2.261 0.328; H 0.283 2.020 2.705; H 1.435 0.637 2.868"}}, {"species": "NiCl2(C2H4)⁻", "spin": "doublet", "⟨S²⟩_in_ωB97M-V": 0.78, "spins_relaxed": ["doublet", "quartet"], "starts_relaxed": {"by the learned potential": 26, "by DFT": 4}, "in_ωB97X-D3(BJ)": {"parts": [{"part": "Ni", "count": 1, "Hirshfeld_charge_e": 0.05, "Hirshfeld_spin": 0.98}, {"part": "Cl", "count": 2, "distances_Å": {"Ni–Cl": 2.254}, "Hirshfeld_charge_e": -0.48, "Hirshfeld_spin": 0.04}, {"part": "C2H4", "count": 1, "distances_Å": {"Ni–C": [2.072, 2.072]}, "Hirshfeld_charge_e": -0.09, "Hirshfeld_spin": -0.05}], "angles_degrees": {"C2H4–Ni–Cl": [108], "Cl–Ni–Cl": [144]}, "zero_point_energy_eV": 1.503, "atoms_Å": "Ni 0.000 0.000 0.000; Cl -0.818 -1.366 1.595; Cl -0.013 0.457 -2.207; C 1.711 0.873 0.777; C 0.647 1.717 0.961; H 2.032 0.203 1.567; H 2.374 0.993 -0.074; H 0.447 2.520 0.259; H 0.106 1.732 1.901"}}], "notes_on_the_results": {"doubts": ["ωB97M-V is 0.70 eV from CCSD(T) for e⁻ + NiCl2(C2H4) → NiCl(C2H4)⁻ + Cl, so the main value is unsure.", "CCSD(T) is unsure, since its triples move it by 0.78 eV for e⁻ + NiCl2(C2H4) → NiCl(C2H4)⁻ + Cl.", "The double hybrid lies 1.06 eV outside the other functionals' range for e⁻ + NiCl2(C2H4) → NiCl(C2H4)⁻ + Cl. Either side may be wrong, as where one determinant describes a species badly.", "In the reference determinant of CCSD(T), NiCl2(C2H4)⁺ is a mixture of spins (⟨S²⟩ is 1.25, against 0.75 for a pure doublet), which makes CCSD(T) and B2GP-PLYP-D3(BJ) less sure.", "In the reference determinant of B2GP-PLYP-D3(BJ), NiCl2(C2H4)⁻ is a mixture of spins (⟨S²⟩ is 1.20, against 0.75 for a pure doublet), which makes B2GP-PLYP-D3(BJ) less sure.", "In the reference determinant of B2GP-PLYP-D3(BJ), NiCl(C2H4) is a mixture of spins (⟨S²⟩ is 0.91, against 0.75 for a pure doublet), which makes B2GP-PLYP-D3(BJ) less sure.", "The methods disagree on the spin of NiCl2⁺: the quartet is lower in PBE0-D3(BJ) and r²SCAN-D4, by up to 0.57 eV. The relaxed NiCl2⁺ is taken as the doublet in every method.", "The methods disagree on the spin of NiCl2⁺: in CCSD(T) the quartet, at the neutral's structure, is 0.12 eV below the relaxed doublet that is given, in electronic energy.", "In ωB97M-V, NiCl2⁺ is a mixture of spins (⟨S²⟩ is 1.50, against 0.75 for a pure doublet), and no energy is corrected for that.", "In B2GP-PLYP-D3(BJ), NiCl2(C2H4)⁺ at the neutral's structure slid away from the electronic state that it started in.", "In B2GP-PLYP-D3(BJ) the vertical affinity is above the adiabatic one, by up to 0.25 eV in electronic energy, which a method's own lowest structures and states couldn't give. These are single points on ωB97X-D3(BJ)'s, so at least one of the two values is poor there."]}, "run_times": ["ωB97X-D3(BJ) relaxations of a neutral species, with its vibrations, and its single points in four functionals and with spin–orbit coupling, and its ions at that structure, its Hartree–Fock orbitals and its dipole in small fields, in PySCF, 5 runs (1 to 9 atoms): 20 to 2,528 s each on 4 vCPUs (AMD EPYC).", "CCSD(T) in a quadruple-zeta basis, in PySCF, 12 runs (8 to 9 atoms): 145 to 4,798 s each on 16 vCPUs (AMD EPYC, Intel Xeon).", "search over the ions' shapes, conformers and spins, with the learned potential OrbMol-v2, 4 runs (3 to 9 atoms): 20 to 44 s each on 4 vCPUs (AMD EPYC, Intel Xeon).", "ωB97X-D3(BJ) relaxations of a cation, with its vibrations, and its single points in four functionals and with spin–orbit coupling, in PySCF, 5 runs (1 to 9 atoms): 14 to 1,567 s each on 4 vCPUs (AMD EPYC).", "ωB97X-D3(BJ) relaxations of an anion, with its vibrations, and its single points in four functionals and with spin–orbit coupling, in PySCF, 4 runs (1 to 9 atoms): 13 to 1,441 s each on 4 vCPUs (AMD EPYC).", "search over shapes, conformers and spins, with the learned potential OrbMol-v2 (8 atoms): 27 s on 4 vCPUs (Intel Xeon).", "CCSD(T) in a quadruple-zeta basis, in PySCF, 5 runs (1 to 6 atoms): 6 to 25 s each on 4 vCPUs (AMD EPYC).", "CCSD(T) in a quadruple-zeta basis, in PySCF, 6 runs (3 atoms): 332 to 865 s each on 8 vCPUs (AMD EPYC, Intel Xeon).", "ωB97X-D3(BJ) relaxations of an anion, in PySCF (6 atoms): 246 s on 4 vCPUs (Intel Xeon)."]}